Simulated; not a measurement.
{"formula": "Rb3Tl3PuBr8", "space_group": "R-3m", "property": "orbital make-up of the electronic states", "method": {"name": "r²SCAN+U (U = 1 eV on Pu), with Löwdin's projections of the states", "program": "dft", "known_error": "We haven't tested it with a U on an f shell, and without a U another choice of orbitals often changes a share by 10 to 60% of itself, and typically moves a centre by 0.1 eV, or by 0.3 for an early metal's d and 0.7 for a metal's p."}, "notes": ["The DFT code projects the states on free atoms' orbitals, made orthogonal by Löwdin's method, and our own script averages over energy, so counts and shares are approximate.", "A shell's centre is the mean energy of the middle 80% of its filled states, over all its element's atoms, and its marks are the means around their 10% and 90% points. Its count includes its share of the bonds, so a formally empty shell has one too.", "Energies are from the valence-band top, and states are counted down to −12 eV, or −17 for Rb 4p, Tl 6s, Tl 6p, Pu 6d and Br 4p. A shell may have gaps between its marks, so its centre is a mean and needn't be a level. Weight in a distant band can pull a mark far out, and the centre too.", "The U lowers the filled states of the shell that it acts on and raises the empty ones, so these figures depend on its size.", "In reality the 5f states of Pu are much changed by spin–orbit coupling and by correlation, which are left out, so their figures are only a rough guide.", "The shares of the highest filled and the lowest empty state are means over any states that are degenerate with them. Those within 0.3 eV can differ, since a flatter band nearby can outweigh that state.", "The rest of the states lies in shells that aren't named, such as most elements' outer s, or in no orbital, as between the atoms. Most metals' empty p shells aren't projected on, so their neighbours' counts and shares take in part of that weight.", "The d shell of Pu is wide enough to take in part of the neighbours' states, so its weight in the filled states can be too high.", "These states are calculated without spin–orbit coupling, which would split Br 4p, Rb 4p and Tl 6p, and could mix or swap the make-up of the band edges.", "The remaining notes are on the crystal's structure and ground state.", "With spin–orbit coupling a gap in r²SCAN+U is usually too narrow, so it needn't be nearer the real one than the gap without.", "r²SCAN+U can choose the wrong magnetic order, or give one to a crystal that really has none."], "caution": "The crystal's structure or ground state is in some doubt; see the notes after the results.", "structure": {"cell": {"a": 9.487, "c": 24.004}, "sites": [["Rb", "9d", 0.5, 0, 0.5], ["Tl", "9e", 0.5, 0, 0], ["Pu", "3a", 0, 0, 0], ["Br", "6c", 0, 0, 0.2522], ["Br", "18h", 0.1512, 0.8488, 0.0733]], "relaxed_in": "r²SCAN+U (U = 1 eV on Pu)", "starting_structure": "a calculated one from the Alexandria database"}, "values": {"filled_shells": {"Rb 4p": {"electrons_per_atom": 6.0, "centre_eV": -13.12, "lower_mark_eV": -13.2, "upper_mark_eV": -13.1}, "Tl 6s": {"electrons_per_atom": 1.9, "centre_eV": -6.86, "lower_mark_eV": -7.7, "upper_mark_eV": -3.8}, "Tl 6p": {"electrons_per_atom": 0.7, "centre_eV": null, "lower_mark_eV": null, "upper_mark_eV": -4.7}, "Pu 6d": {"electrons_per_atom": 1.0, "centre_eV": -5.22, "lower_mark_eV": -6.8, "upper_mark_eV": -4.4}, "Pu 5f": {"electrons_per_atom": 6.0, "centre_eV": -0.33, "lower_mark_eV": -0.8, "upper_mark_eV": 0.0}, "Br 4p": {"electrons_per_atom": 5.5, "centre_eV": -4.86, "lower_mark_eV": -5.7, "upper_mark_eV": -4.2}}, "shares_within_0.3_eV_of_the_valence_band_top_percent": {"Pu 5f": 97, "Br 4p": 2, "Tl 6p": 1, "the rest": 1}, "shares_within_0.3_eV_of_the_conduction_band_bottom_percent": {"Tl 6p": 70, "Br 4p": 4, "Pu 5f": 2, "the rest": 24}, "shares_of_the_highest_filled_state_percent": {"Pu 5f": 97, "Br 4p": 3, "the rest": 1}, "shares_of_the_lowest_empty_state_percent": {"Tl 6p": 68, "Br 4p": 3, "the rest": 28}, "other_spins_edge_below_the_valence_band_top_eV": 3.69, "other_spins_edge_above_the_conduction_band_bottom_eV": 0.01, "top_and_bottom_have_opposite_spins": true}, "ground_state": {"method": "r²SCAN+U", "program": "dft", "energy_above_hull_meV_per_atom": 59, "magnetic_order": "ferromagnetic", "kind_of_order_is_decided_in_this_method": false}, "notes_on_the_results": {"notes": ["Part of Tl 6p lies far down, among the s bands, which pull its lower mark down to −10.3 eV, and can pull its centre too, which comes out at −5.26 eV, so neither is given as a value.", "The highest energy at which Rb 4p holds most of the states is −13.02 eV, and the next band begins 5.30 eV above that.", "The remaining notes are on the crystal's structure and ground state.", "The ground state's moments on plutonium are the spins alone, without the orbital moments that spin–orbit coupling brings. The real moments on plutonium, and their order, may be quite different, or they may vanish.", "The magnetic order is undecided, since the lowest states are too close to rank with confidence. The spins lie 9.5 Å or more apart and hardly couple, so they would be paramagnetic at all but the lowest temperatures.", "An order of the f orbitals strains the crystal by up to 0.4%, which is averaged out in the structure that is given.", "The electrons with a U may settle in several states, and this is the lowest that a search found in this cell."]}, "run_times": {"this_property": ["r²SCAN+U single point with density of states (15 atoms, 4×4×4 k-mesh, 7×7×7 k-mesh for the density of states, spin-polarised): 3.2 min on 16 vCPUs (Intel Xeon)."]}}